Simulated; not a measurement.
{"compound": "Ga2(C11H24Te2)Cl6", "formula": "C11H24Cl6Ga2Te2", "g_per_mol": 763.7, "ligands_with_charges_guessed_from_their_bond_lengths": {"C11H24Te2": "CC(C)(C)[Te]CCC[Te]C(C)(C)C, bound by 2 Te to 2 metal atoms", "Cl": "[Cl-], bound by 1 Cl"}, "crystal": "The start is a measured structure (at 100 K, George et al., 2013, doi:10.1021/cm400382j; COD 4001773). As it's used here, it's in P-1 and is made of molecules, with 2 C11H24Cl6Ga2Te2 in a primitive cell.", "method": "Plane-wave PAW DFT in VASP 6.6.1, at 520 eV, without spin–orbit coupling. rev-vdW-DF2 relaxed the crystal, with its cell and in its starting symmetry unless a mode at Γ proved clearly unstable, and the free molecule. r²SCAN-D4, r²SCAN+rVV10 and, in all but the dearest crystals, PBE0-D4 are single points on those structures. The compound is taken to stay this crystal and to evaporate whole: melting, other crystal forms, the loss of a ligand and decomposition weren't calculated, so a value doesn't show that it can be sublimed. Each molecule is in a cube that keeps it over 9 Å from its images, with a dipole correction. The crystal's k-mesh is 3×2×1 for its energies, in a primitive cell of 6.5×13.0×14.2 Å. PBE0's exact exchange is cut off at 7 Å in both phases. No larger or smaller molecule was tried in the vapour. Every method shares rev-vdW-DF2's harmonic vibrations. The crystal has no thermal expansion or disorder, which overstates the entropy of sublimation and the pressure. The gas is ideal, with one conformer and any mirror image. Above its melting point the real pressure is the liquid's, which is lower. The vibrations come from finite differences, of 0.015 Å in the gas and 0.015 Å in the crystal, in a cell of 180 atoms at one k-point, with Phonopy and no dipole–dipole correction. Imaginary modes count as real, and none as under 8 cm⁻¹. By our own approximation, each group that can turn has a weak further spring, so that its entropy tends to a free rotor's and doesn't grow without limit.", "known_errors": ["In a check against measurements, rev-vdW-DF2 met our marks for enthalpies and temperatures, but missed our mark for changes between like compounds. They're mostly halides, carbonyls, cyclopentadienyls and β-diketonates, with no amide or alkoxide. Some vibrations, single points and gases' shapes were redone after its first scores.", "On 69 measured crystals the enthalpy's mean error was 13% in rev-vdW-DF2, 13% in r²SCAN-D4, 19% in r²SCAN+rVV10 and 11% in PBE0-D4, with biases of +8%, +3%, +17% and +3%. Part of that is the measurements', as two of one compound differ by 13% on average, in the 39 that have several. In rev-vdW-DF2 the change between 92 like pairs was off by 14 kJ/mol (81% of its mean size), with the right sign in 40 of the 53 changes of 10 kJ/mol or more.", "On 29, the kelvins at which a measured pressure is reached were off by 8%, 12%, 8% and 12%, in that order of methods, and the pressures by a mean 1.0, 1.6, 1.0 and 1.7 powers of ten. For the 16 metal-organics, hypothetical packings included, log10 of the calculated pressure over the measured one averaged +1.2, +1.9, +0.1 and +2.4, and 9 M(acac)3's entropies of sublimation were 12 to 20% too high, which r²SCAN+rVV10's high enthalpies offset.", "Hypothetical packings were off by 24% in 25 enthalpies and 15% in 6 temperatures, in rev-vdW-DF2. The worst temperature, ZrBr4's, was off by -44%.", "A second DFT program, our DFT code, repeated 44 early crystals' static energies on the same structures. It differed by a mean 1.5% in r²SCAN+rVV10, but was always lower in rev-vdW-DF2: by 4 to 7% for compounds with carbon, and by up to 18% for halides.", "In small crystals, 680 eV (six tested) or finer grids (five) moved the static energies by 0.6% at most. Another 3 Å on the least vacuum and the mesh's least repeat (eleven) moved them by up to 0.3%, or 2% in SbI3. A larger cell for the vibrations moved six crystals' entropies by up to 1.6%, and their lowest optical modes by up to 7%, but in 39 whose first cell had forces of over 0.04 eV/Å it moved the entropy by up to 6%, and in 17 of those a low mode by 10 to 58%. ", "For a random 30 early molecules of over 35 atoms, a longer search of the gas's shapes, from another seed, gained at most 0.6 kJ/mol (0.3% of the static energy). "], "spin": {"net_unpaired_electrons": "0", "about": "No other spin of the crystal's own molecule was calculated."}, "sublimation": [{"change": "Ga2(C11H24Te2)Cl6, crystal → Ga2(C11H24Te2)Cl6, gas", "static_energy_kJ_per_mol": {"rev-vdW-DF2": 196.9, "r²SCAN-D4": 182.7, "r²SCAN+rVV10": 199.0, "PBE0-D4": 190.5, "range": "16.3 kJ/mol, 8% of their mean size"}, "enthalpy_at_298_K_kJ_per_mol": {"rev-vdW-DF2": 191.4, "r²SCAN-D4": 177.2, "r²SCAN+rVV10": 193.5, "PBE0-D4": 185.0, "range": "16.3 kJ/mol, 9% of their mean size"}, "entropy_at_298_K_and_1_bar_J_per_mol_K": 263, "zero_point_change_kJ_per_mol": -3.6}], "vapour_pressure_over_the_crystal": {"°C": [25, 275, 325, 375], "log10_Pa": {"r²SCAN-D4": [-12.3, 1.7, 4.2], "r²SCAN+rVV10": [-15.2, 0.1, 1.7, 2.9], "PBE0-D4": [-13.7, 1.0, 2.4, 3.6]}, "K_at_which_it_is_133_Pa_(1_Torr)": {"rev-vdW-DF2": 609, "r²SCAN-D4": 563, "r²SCAN+rVV10": 616, "PBE0-D4": 588, "range": "53 K, 9% of their mean size"}}, "parts_of_the_first_static_energy_kJ_per_mol": {"parting_the_rigid_molecules_in_rev-vdW-DF2": 217.7, "their_relaxing_in_the_gas_in_rev-vdW-DF2": -20.9, "the_D4_term_of_r²SCAN-D4": 92.3, "the_D4_term_of_PBE0-D4": 157.7}, "in_rev-vdW-DF2": {"mean_bonds_Å": {"measured": {"Ga–Cl": 2.169, "Ga–Te": 2.637}, "relaxed_crystal": {"Ga–Cl": 2.199, "Ga–Te": 2.662}, "gas": {"Ga–Cl": 2.183, "Ga–Te": 2.704}}, "crystal": {"density_g_per_cm3": 2.146, "short_contacts_between_molecules_Å": {"Cl···H": 2.74, "C···C": 3.34, "H···H": 2.21, "Ga···Cl": 4.02}, "lowest_optical_modes_at_Γ_cm-1": "22 28 29 30 35 36 37 39 41 42 43 45", "space_group": "P-1", "hall_symbol": "-P 1", "cell_Å_and_degrees": [6.466, 12.999, 14.216, 83.931, 88.266, 84.232], "fractional_sites": "Te 0.1477 0.3872 0.2114; Te 0.4354 0.9258 0.3077; Ga 0.9442 0.3129 0.0773; Ga 0.2769 0.7984 0.4440; Cl 0.7507 0.1933 0.1436; Cl 0.7489 0.4356 0.9957; Cl 0.1970 0.2375 0.9942; Cl 0.3205 0.8761 0.5719; Cl 0.4505 0.6442 0.4517; Cl 0.9431 0.7862 0.4280; C 0.8771 0.5891 0.2261; C 0.9711 0.4873 0.3830; C 0.6907 0.4330 0.2833; C 0.0471 0.9106 0.1854; C 0.3421 0.7674 0.1785; C 0.3784 0.9458 0.0952; C 0.1311 0.2479 0.3096; C 0.2212 0.0576 0.3410; C 0.2531 0.1535 0.2724; C 0.8938 0.4828 0.2834; C 0.2810 0.8837 0.1791; H 0.7649 0.6413 0.2634; H 0.8205 0.5862 0.1542; H 0.0260 0.6237 0.2205; H 0.9844 0.4108 0.4249; H 0.8562 0.5388 0.4196; H 0.1214 0.5206 0.3827; H 0.6996 0.3538 0.3201; H 0.6359 0.4314 0.2109; H 0.5722 0.4811 0.3216; H 0.0033 0.9947 0.1860; H 0.9756 0.8686 0.2473; H 0.9801 0.8870 0.1212; H 0.5120 0.7486 0.1757; H 0.2807 0.7416 0.1142; H 0.2781 0.7217 0.2403; H 0.3170 0.9224 0.0297; H 0.5488 0.9294 0.0921; H 0.3390 0.0302 0.0952; H 0.1946 0.2660 0.3763; H 0.9649 0.2377 0.3195; H 0.0631 0.0335 0.3399; H 0.2592 0.0677 0.4142; H 0.4194 0.1657 0.2655; H 0.2003 0.1424 0.2015"}, "gas": {"Ga2(C11H24Te2)Cl6": {"search": "The learned potential OrbMol-v2 relaxed 80 shaken starts, with any groups turned, and no other isomer tried. DFT relaxed the shape that it has in the crystal's start, and the potential's lowest. The second ended lower, by 4.2 kJ/mol.", "ligand_atoms_at_bonding_distance": "Ga has 3 Cl and 1 Te (×2)", "dipole_D": 1.91, "symmetry_within_0.3_Å": {"symmetry_number": 1, "is_chiral": true}, "lowest_modes_cm-1": "14 20 23 27 34 39 42 49 61 63 66 70", "structure_Å": "Te 1.180 -1.257 0.593; Te -1.452 0.862 -0.564; Ga 2.137 -1.980 -1.834; Ga -2.260 1.903 1.794; Cl 4.139 -1.128 -2.010; Cl 2.064 -4.148 -1.901; Cl 0.735 -0.944 -3.167; Cl -1.239 0.604 3.235; Cl -4.428 1.747 1.784; Cl -1.500 3.949 1.882; C 3.991 -2.240 1.531; C 2.028 -3.738 2.061; C 2.371 -1.603 3.368; C -3.938 1.295 -2.186; C -1.823 2.064 -3.339; C -2.869 3.483 -1.527; C 2.208 0.677 0.554; C 0.376 2.068 -0.628; C 1.294 1.893 0.579; C 2.555 -2.306 2.027; C -2.632 2.073 -2.047; H 4.125 -2.760 0.572; H 4.636 -2.737 2.279; H 4.356 -1.209 1.417; H 0.982 -3.785 2.402; H 2.637 -4.315 2.779; H 2.107 -4.230 1.080; H 1.325 -1.622 3.709; H 2.709 -0.555 3.346; H 2.985 -2.127 4.122; H -4.495 1.254 -1.237; H -3.772 0.270 -2.550; H -4.575 1.813 -2.925; H -0.872 2.609 -3.240; H -2.414 2.576 -4.121; H -1.607 1.045 -3.692; H -3.423 4.043 -2.302; H -1.935 4.030 -1.334; H -3.474 3.493 -0.609; H 2.847 0.650 1.448; H 2.849 0.643 -0.338; H 0.868 1.798 -1.574; H -0.004 3.097 -0.676; H 1.960 2.778 0.594; H 0.726 1.940 1.522"}}}, "doubts": ["Some of these results are doubtful; see the notes after them."], "notes_on_the_results": {"doubts": ["Free Ga2(C11H24Te2)Cl6 has 1 mode under 15 cm⁻¹ in size. Unless it's only a group's turning, such a mode swings too far in the harmonic model, and each may overstate the pressure two to four times."]}, "run_times": ["r²SCAN single point on a molecule, to choose its spin, in VASP (45 atoms): 60 s on 16 vCPUs (AMD EPYC).", "rev-vdW-DF2 relaxation of a crystal and its cell in VASP (90 atoms): 896 s on 16 vCPUs (AMD EPYC).", "rev-vdW-DF2 force constants of a crystal by finite differences in VASP, 7 runs (180 atoms): 4,255 to 6,892 s each on 16 vCPUs (AMD EPYC).", "phonons and free energies from the force constants, in Phonopy (90 atoms): 4 s on 4 vCPUs (AMD EPYC).", "single points on a crystal, up to r²SCAN+rVV10, in VASP (90 atoms): 1,065 s on 16 vCPUs (AMD EPYC).", "single points on a crystal, up to PBE0, in VASP (90 atoms): 4,162 s on 16 vCPUs (AMD EPYC).", "rev-vdW-DF2 single point on a molecule in its crystal's shape, in VASP (45 atoms): 159 s on 16 vCPUs (AMD EPYC).", "a search of a molecule's shapes, with the learned potential OrbMol-v2 (45 atoms): 493 s on 8 vCPUs (AMD EPYC).", "rev-vdW-DF2 relaxation of a molecule in VASP, 2 runs (45 atoms): 862 to 910 s each on 16 vCPUs (AMD EPYC, Intel Xeon).", "rev-vdW-DF2 force constants of a molecule by finite differences in VASP, 7 runs (45 atoms): 2,229 to 3,397 s each on 16 vCPUs (AMD EPYC, Intel Xeon).", "single points on a molecule, up to r²SCAN+rVV10, in VASP (45 atoms): 630 s on 16 vCPUs (AMD EPYC).", "single points on a molecule, up to PBE0, in VASP (45 atoms): 625 s on 16 vCPUs (AMD EPYC)."]}